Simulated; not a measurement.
{"formula": "C6H9ClN4O5", "space_group": "P-1", "property": "band gap", "method": {"name": "HSE06, without phonons or spin–orbit coupling, but for the values that name the coupling", "program": "dft", "known_error": "In our tests on crystals of molecules or rare-gas atoms, HSE06's gap was 2 to 4.6 eV narrower than our G₀W₀'s and 3.8 narrower than one measured band gap, though 0.3 above one edge of absorption."}, "notes": ["Coordinates of k are in the reciprocal axes of the conventional cell."], "caution": "The crystal's structure or ground state is in some doubt; see the notes after the results.", "structure": {"cell": {"a": 7.946, "b": 7.418, "c": 9.053, "alpha": 76.61, "beta": 73.7, "gamma": 67.2}, "sites": [["C", "2i", -0.0232, 0.2517, 0.0207], ["C", "2i", 0.0774, 0.2492, 0.868], ["C", "2i", 0.0946, 0.0941, 0.106], ["C", "2i", 0.2066, 0.6099, 0.9247], ["C", "2i", 0.3001, 0.4339, 0.0098], ["C", "2i", 0.3267, 0.616, 0.7792], ["H", "2i", 0.044, 0.3416, 0.7617], ["H", "2i", 0.0702, 0.041, 0.2288], ["H", "2i", 0.1174, 0.6815, 0.4727], ["H", "2i", 0.2591, 0.3679, 0.1268], ["H", "2i", 0.316, 0.7251, 0.6772], ["H", "2i", 0.2099, 0.8393, 0.4506], ["H", "2i", 0.3465, 0.056, 0.7774], ["H", "2i", 0.4028, 0.5999, 0.3075], ["H", "2i", 0.4296, 0.7931, 0.0544], ["O", "2i", 0.1065, 0.3449, 0.3896], ["O", "2i", 0.2125, 0.0347, 0.5431], ["O", "2i", 0.2122, 0.7322, 0.4044], ["O", "2i", 0.3539, 0.2715, 0.5163], ["O", "2i", 0.401, 0.1126, 0.3009], ["N", "2i", 0.2403, 0.1, 0.8693], ["N", "2i", 0.2548, 1.0033, 1.0132], ["N", "2i", 0.4627, 0.3433, 0.9198], ["N", "2i", 0.479, 0.4535, 0.7802], ["Cl", "2i", 0.2703, 0.1911, 0.4377]], "relaxed_in": "r²SCAN+rVV10", "starting_structure": "a measured one from the Crystallography Open Database"}, "values": {"band_gap_eV": 4.42, "gap_type": "direct", "valence_top_at": "zone-boundary point k = (0, 0.5, 0)", "conduction_bottom_at": "zone-boundary point k = (0, 0.5, 0)", "least_direct_gap_eV": 4.42, "band_gap_with_spin_orbit_eV": 4.42}, "ground_state": {"method": "r²SCAN+rVV10", "program": "dft", "energy_above_hull_meV_per_atom": 537, "band_gap_eV": 3.6, "magnetic_order": "none"}, "notes_on_the_results": {"notes": ["The valence bands are as high at the zone-boundary point k = (0, 0.5, 0.5), to within 0.01 eV.", "Spin–orbit coupling doesn't change the gap in r²SCAN on this structure, and so is taken not to change HSE06's.", "The remaining notes are on the crystal's structure and ground state.", "The crystal's relaxation moved far from the starting structure.", "Its volume ends 7% smaller and its cell's c ends 8% shorter than in the measured structure from which it began. The calculation leaves out thermal and zero-point expansion."]}, "run_times": {"this_property": ["HSE06 single point with band energies (50 atoms, 12 k-points, bands at 6 k-points): 21 s on 16 vCPUs (AMD EPYC).", "r²SCAN single point, 2 runs (50 atoms): 6 s (3×3×3 k-mesh) and 24 s (100 k-points) on 16 vCPUs.", "r²SCAN single point with band energies, 3 runs (50 atoms, 3×3×3 k-mesh): from 12 s (bands at 30 k-points) to 24 s (bands at 94 k-points) on 16 vCPUs (AMD EPYC), summing to 50 s.", "r²SCAN+SOC single point with band energies (50 atoms, 3×3×3 k-mesh, with a search for the band edges over many further k-points): 28 s on 16 vCPUs (Intel Xeon).", "Together these used 34 vCPU-minutes.", "Of these, the runs added for a study of the band edges with spin–orbit coupling (methods run: r²SCAN, r²SCAN+SOC) used 29 vCPU-minutes.", "A calculation may also rest on runs that weren't added for it."]}}